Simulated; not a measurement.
{"formula": "Fe2MnGe", "space_group": "P4/mmm", "property": "surface energy and work function", "of": {"face": "(0 0 1)", "terminations": ["2 Fe, with MnGe at 1.89 Å beneath it as cut", "MnGe, with 2 Fe at 1.89 Å beneath it as cut"]}, "method": {"name": "r²SCAN on a slab", "program": "dft", "known_error": "In our r²SCAN tests on four faces of Fe and Ni, work functions were 0.25 to 1.0 eV too low, and Fe's mean surface energy matched measurement; other magnets' are untested."}, "notes": ["The slab was started in the crystal's magnetic order, and no other was tried at the face.", "The surface stress is rough: in our test on one face of a metal, it went from 0.8 to 1.9 N/m with the mesh and the thickness.", "The moments are sizes, for each element's outermost atoms, however deep those lie. Each is within a sphere whose radius is about 0.4 of its atom's shortest bond, so a change in that bond at the face changes the value by that alone.", "The cut breaks 30.8 Fe–Ge (2.61 Å) and 30.8 Fe–Mn (2.61 Å) bonds per nm², for the two new faces together.", "The slab's two sides differ, so its energy and stress are their means, and any pair of numbers is in the order of the terminations.", "The slab is bare and stoichiometric. A learned potential (PET-OMat) chose its cut and starting positions, from which r²SCAN relaxed it, with its middle held. A reconstruction may have been missed, and no other thickness was tried.", "The remaining notes are on the crystal's structure and ground state.", "r²SCAN puts the magnetic metals Cr, Fe and Co too low in energy beside many of their compounds, so one that has been made can seem unstable, most of all where that element is among its competing phases.", "r²SCAN can give a metal moments that are too large, or that the real one lacks, and can choose the wrong order."], "values": {"mean_surface_energy_J_per_m2": 1.88, "work_function_eV": [4.64, 4.43], "mean_tensile_surface_stress_averaged_over_directions_N_per_m": 1.4, "outer_atoms_move_out_from_slab_middle_A": [{"Fe": 0.06}, {"Mn": 0.13, "Ge": 0.03}], "moment_within_spheres_of_topmost_atoms_μB": [{"Fe": 3.04, "Mn": 3.08}, {"Fe": 2.59, "Mn": 3.64}], "their_moment_within_spheres_in_the_crystal_μB": [{"Fe": 2.48, "Mn": 2.84}, {"Fe": 2.48, "Mn": 2.84}]}, "structure": {"cell": {"a": 3.604, "c": 3.781}, "sites": [["Fe", "2e", 0, 0.5, 0.5], ["Mn", "1a", 0, 0, 0], ["Ge", "1c", 0.5, 0.5, 0]], "relaxed_in": "r²SCAN", "starting_structure": "a calculated one from the Alexandria database", "slab": {"atoms": 12, "thickness_A": 11.3, "surface_cell": {"a": 3.6, "b": 3.6, "gamma": 90.0}}}, "ground_state": {"method": "r²SCAN", "program": "dft", "energy_above_hull_meV_per_atom": 34, "magnetic_order": "ferromagnetic"}, "run_times": {"this_property": ["The learned potential PET-OMat, first guess at the structure, which DFT may not use (4 atoms): 10 s on 4 vCPUs (AMD EPYC).", "The learned potential PET-OMat, screening and relaxations of candidate slabs, 3 runs (at most 96 atoms): from 20 s (1 face) to 1.9 min (13 faces) on 16 vCPUs (AMD EPYC), summing to 2.9 min.", "r²SCAN relaxation in a fixed cell, 3 runs (spin-polarised, cell with vacuum, 5 steps): from 18 s to 29 s (both of those: 12 atoms, 100 k-points) on 16 vCPUs, summing to 73 s.", "r²SCAN single point, 3 runs (spin-polarised, cell with vacuum): from 37 s (12 atoms, 225 k-points) to 70 s (20 atoms, 121 k-points) on 16 vCPUs (Intel Xeon), summing to 2.9 min.", "r²SCAN single point, 3 runs (4 atoms, spin-polarised): from 50 s (4,050 k-points) to 3.0 min (3,751 k-points) on 4 vCPUs (Intel Xeon), summing to 5.2 min.", "Together these used 2.2 vCPU-hours.", "These runs were for 3 cuts of its faces together."]}}